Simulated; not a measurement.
{"formula": "Ce4UO8S2", "space_group": "R-3m", "property": "band gap", "method": {"name": "HSE06, without phonons or spin–orbit coupling", "program": "dft", "known_error": "In our tests HSE06 and r²SCAN disagreed on which magnets are half-metals, as on Co₂MnSi and Co₂FeSi, and we have no test of one spin's gap against measurement."}, "notes": ["HSE06 exaggerates a metal's splitting of the spins, and can make a half-metal of one that really has no such gap, or no moments.", "The calculation keeps the crystal's symmetry, so it could miss a gap that needs orbitals or charges to order, or atoms to pair.", "The remaining notes are on the crystal's structure and ground state.", "r²SCAN leaves the 4f electron of trivalent Ce at the Fermi level, which can make an insulator a metal. A partly filled 4f shell has several states in r²SCAN, and a calculation can end in one that is up to 0.1 eV per atom above the lowest.", "A partly filled 5f shell has several states in r²SCAN, and a calculation can end in one that is up to 0.1 eV per atom above the lowest, with another gap and another ranking of the magnetic orders.", "The ground state's moments on uranium are the spins alone, without the orbital moments that spin–orbit coupling brings. The real moments on uranium, and their order, may be quite different, or they may vanish.", "r²SCAN+rVV10 can give a metal moments that are too large, or that the real one lacks, and can choose the wrong order."], "caution": "The crystal's structure or ground state is in some doubt; see the notes after the results.", "values": {"band_gap_eV": 0.0, "gap_of_one_spin_eV": 2.5}, "structure": {"cell": {"a": 3.893, "c": 54.942}, "sites": [["Ce", "6c", 0, 0, 0.2211], ["Ce", "6c", 0, 0, 0.3895], ["U", "3a", 0, 0, 0], ["O", "6c", 0, 0, 0.0385], ["O", "6c", 0, 0, 0.264], ["O", "6c", 0, 0, 0.3448], ["O", "6c", 0, 0, 0.4321], ["S", "6c", 0, 0, 0.1399]], "relaxed_in": "r²SCAN+rVV10", "starting_structure": "a calculated one, made by putting other elements into a structure from the Materials Project or the Crystallography Open Database and relaxing it with the learned potential PET-OMat"}, "ground_state": {"method": "r²SCAN+rVV10", "program": "dft", "energy_above_hull_meV_per_atom": 72, "band_gap_eV": 0.0, "band_gap_with_spin_orbit_eV": 0.0, "magnetic_order": "ferromagnetic", "kind_of_order_is_decided_in_this_method": false}, "notes_on_the_results": {"notes": ["It is a half-metal in HSE06: the minority spin has a gap of 2.50 eV, with the Fermi level about 1.0 eV above the gap's lower edge.", "In r²SCAN+rVV10 it is a half-metal too.", "The remaining notes are on the crystal's structure and ground state.", "The crystal's relaxation moved far from the starting structure.", "The magnetic order is undecided, since an order that lay near or below parallel spins in rougher runs has no final run on this structure.", "A distortion to a lower symmetry shifts atoms by up to 0.02 Å, which is averaged out in the structure that is given.", "The ground state's Fermi level lies about 0.9 eV above a gap of about 0.3 eV, with 2 electrons between them for every 15 atoms. r²SCAN puts the filled 5f levels of uranium too high and the empty ones too low, which can close a gap, and then makes its magnetic order unreliable. Such salts are usually insulators, so the real crystal may well have a gap."]}, "run_times": {"this_property": ["HSE06 single point with band energies, 2 runs (15 atoms, 80 k-points, bands at 5 k-points, spin-polarised): 44 to 56 min each on 16 vCPUs (Intel Xeon).", "PBEsol+U single point, 3 runs (15 atoms, 15 k-points, spin-polarised): 53 to 75 s each on 4 vCPUs (Intel Xeon), summing to 3.2 min.", "PBEsol+U search for the lowest filling of the orbitals (15 atoms, 15 k-points, spin-polarised, light settings): 3.5 min on 4 vCPUs (Intel Xeon).", "Together these used 27 vCPU-hours."]}}